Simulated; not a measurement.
{"formula": "LaGd3O4Br4", "space_group": "Amm2", "property": "magnetic ground state among collinear orders", "method": {"name": "r²SCAN+rVV10", "program": "dft", "known_error": "On compounds whose moments are Gd's in our tests, it told rightly whether a magnet has a net moment or is an antiferromagnet in 74 of 88, and gave a net moment to 14 of the 68 antiferromagnets. Its competing phases and elements may have used any of our builds. Put on one zero, their energies agreed within 0.13 meV per atom in nine of ten, but about one magnetic run in fifty ended in another state."}, "notes": ["The moments are spins alone, and a site's is that within a sphere whose radius is about 0.4 of its atom's shortest bond.", "A label such as Gd1 counts that element's sites, in the structure's order.", "The gap in r²SCAN+rVV10 is typically 20 to 30% too narrow, by our tests."], "caution": "Some of these results are doubtful; see the notes after them.", "structure": {"cell": {"a": 3.943, "b": 7.895, "c": 15.816}, "sites": [["La", "2a", 0, 0, 0], ["Gd", "2a", 0, 0, 0.4882], ["Gd", "4e", 0.5, 0.2488, 0.846], ["O", "2b", 0.5, 0, 0.416], ["O", "2b", 0.5, 0, 0.919], ["O", "4d", 0, 0.2468, 0.4174], ["Br", "2a", 0, 0, 0.2432], ["Br", "2a", 0, 0, 0.7488], ["Br", "4e", 0.5, 0.2356, 0.5927]], "relaxed_in": "r²SCAN+rVV10", "starting_structure": "a calculated one from the Materials Project"}, "values": {"magnetic_order": "antiferromagnetic", "kind_of_order_is_decided_in_this_method": false, "net_moment_μB_per_formula_unit": 0.0, "site_moments_μB": {"Gd1": [6.84, -6.84], "Gd2": [6.85, -6.85]}, "list_of_orders": [{"order": "the ground state's order (spins opposed in all of the Gd1–Gd2 pairs at 3.59 Å, 1/3 of the Gd2–Gd2 pairs at 3.94 Å, none at 3.97 Å and half of the Gd1–Gd2 pairs at 6.30 Å)", "energy_meV_per_magnetic_atom": -3.6}, {"order": "spins opposed in all of the Gd1–Gd2 pairs at 3.59 Å, none of the Gd2–Gd2 pairs at 3.94 Å, none at 3.97 Å and all of the Gd1–Gd2 pairs at 6.30 Å", "energy_meV_per_magnetic_atom": -3.3}, {"order": "spins opposed in all of the Gd1–Gd2 pairs at 3.59 Å, none of the Gd2–Gd2 pairs at 3.94 Å, none at 3.97 Å and none of the Gd1–Gd2 pairs at 6.30 Å", "energy_meV_per_magnetic_atom": -3.3}, {"order": "parallel spins", "energy_meV_per_magnetic_atom": 0}]}, "ground_state": {"method": "r²SCAN+rVV10", "program": "dft", "energy_above_hull_meV_per_atom": 8}, "notes_on_the_results": {"notes": ["By their coarse meshes of k-points, the list's energies can be several meV off.", "The magnetic order is undecided, since the lowest states are too close to rank with confidence. One of them has a net moment of 7.0 μB per formula unit, and the values are for another. Spins are opposed in all of the Gd1–Gd2 pairs at 3.59 Å and in 1/3 of the Gd2–Gd2 pairs at 3.94 Å.", "This is the lowest state found from 16 collinear starts. The list's distances and energies, per Gd, are from rougher runs with fewer k-points, on the structure relaxed from parallel spins. With the two compared states relaxed and with the full k-points, this state lies 3.7 meV per Gd below parallel spins. The gap depends on the order: in r²SCAN+rVV10 and on the same k-points, another state, with a net moment of 7.0 μB per formula unit, has a gap that is 0.07 eV narrower. The list leaves out further states, from −2.9 up."]}}